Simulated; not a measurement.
{"formula": "HgCdSe2", "space_group": "P3m1", "property": "piezoelectric response", "method": {"name": "r²SCAN+rVV10, from the Berry phases and stresses of strained cells, the Born charges and the vibrations at Γ, at 0 K, with the response to a field in r²SCAN", "program": "dft", "known_error": "In our tests of r²SCAN on three crystals like wurtzite, d₃₃ was 2 to 20% from the measured one, and a soft crystal's coefficients, or those whose electrons' and atoms' parts largely cancel, can be much further off."}, "notes": ["The coefficients are the independent ones of one domain, in Voigt's notation, with x along a and y in the plane of a and b. e is for a held strain, and d for a free crystal. Both change sign in the inverted crystal.", "The values leave out spin–orbit coupling."], "caution": "Some of these results are doubtful; see the notes after them.", "structure": {"cell": {"a": 4.332, "c": 7.069}, "sites": [["Hg", "1a", 0, 0, 0], ["Cd", "1b", "1/3", "2/3", 0.4972], ["Se", "1a", 0, 0, 0.3769], ["Se", "1b", "1/3", "2/3", 0.8725]], "relaxed_in": "r²SCAN+rVV10", "starting_structure": "a calculated one from the Open Quantum Materials Database"}, "values": {"largest_longitudinal_e_C_per_m2": null, "largest_longitudinal_d_pC_per_N": null, "largest_shear_d_pC_per_N": null, "size_of_hydrostatic_d_pC_per_N": null, "largest_longitudinal_g_mV_m_per_N": null, "largest_thickness_coupling_k2_percent": null, "largest_shear_thickness_coupling_k2_percent": null, "largest_clamped_film_e31f_C_per_m2": null, "largest_harvesting_figure_GPa": null, "e_C_per_m2": null, "d_pC_per_N": null}, "ground_state": {"method": "r²SCAN+rVV10", "program": "dft", "energy_above_hull_meV_per_atom": 18, "magnetic_order": "none"}, "notes_on_the_results": {"notes": ["The numbers that follow are only as calculated, and are too unsure to count as results. In r²SCAN+rVV10 the gap is only 0.10 eV, just under our limit of 0.1 eV, below which the response to a field may not be converged.", "Piezoelectric stress coefficients, with x along a and y in the plane of a and b: e₁₅ = −0.13, e₂₂ = −0.06, e₃₁ = −0.23 and e₃₃ = 0.34 C/m². Strain coefficients, for a free crystal, as calculated but too unsure to count: d₁₅ = −12.5, d₂₂ = −2.7, d₃₁ = −4.9 and d₃₃ = 8.9 pC/N.", "Elastic constants, with the atoms free and no field: C₁₁ = 71.9, C₁₂ = 48.0, C₁₃ = 39.9, C₃₃ = 82.5, C₄₄ = 10.8 and C₁₄ = 0.3 GPa.", "The longitudinal e is largest in size along c, at +0.34 C/m². Of that, −0.89 comes from the electrons with the atoms held, and +1.23 from the atoms' shifts, to which the vibration at 147 cm⁻¹ (60% Se and 35% Cd, by kinetic energy) gives +1.08.", "A plate's most nearly longitudinal thickness vibration has a coupling k² of up to 1.1%, with the plate's normal along c. Along it, the static permittivity with the cell held is 15.0, and the stiffness against stretching is 83 GPa. A shear thickness vibration's k² is up to 2.8%, with the normal along (x, y, z) = (0.00, 0.53, 0.85). Its motion is along (x, y, z) = (0.00, 0.90, −0.44), with an e of 0.26 C/m² in size and a stiffness at zero field of 16.4 GPa. The static permittivity along that normal is 15.7.", "In a film that its substrate holds in the plane, the transverse coefficient e₃₁,f, which is the charge on its faces for a stretch in the plane, is up to 0.40 C/m² in size, with the film's normal along any direction 1° from c. With that normal, e₃₁,f is −0.40 C/m² for any stretch in the plane. Of the −0.40, +0.85 comes from the electrons with the atoms held, and −1.25 from the atoms' shifts, to which the vibration at 147 cm⁻¹ (60% Se and 35% Cd, by kinetic energy) gives −1.08. The harvesting figure e₃₁,f²/ε is up to 1.2 GPa, with the normal along any direction 1° from c, where the film's relative permittivity is 15.1.", "In size, the largest longitudinal d is 8.9 pC/N, along c. The largest voltage coefficient g of a plate with electrodes on its faces, which is d over the free crystal's permittivity, both along its normal, is 64.6 mV m/N, along c. The largest shear coefficient of any cut is 14.7 pC/N in size, with the field along (x, y, z) = (0.00, 0.53, 0.85), and the shear in a plane that contains the field. The hydrostatic coefficient, which is the polarisation that an equal pressure on all sides gives, is 0.9 pC/N in size. For a field along the polar axis, in whichever sense gives the larger result, the least of the three principal strain coefficients is −4.9 pC/N.", "The electrons' and the atoms' parts largely cancel, so e and the figures that follow from it are rough.", "The remaining notes are on the crystal's structure and ground state.", "In r²SCAN+rVV10, a gap as narrow as this crystal's is often half the real one, or less."]}, "run_times": {"this_property": ["r²SCAN+rVV10 finite-difference Γ-point phonons with their ground state (4 atoms, 450 k-points): 30 s on 16 vCPUs (AMD EPYC).", "r²SCAN DFPT permittivity and Born charges with their ground state (4 atoms, 450 k-points, 2,187-point k-mesh for the density and further k-points of its own for the field's response): 36 s on 16 vCPUs (AMD EPYC).", "r²SCAN+rVV10 single point with Berry-phase polarisation, 5 runs (4 atoms, 847 k-points): 49 to 98 s each on 4 vCPUs (AMD EPYC), summing to 7.1 min.", "Together these used 46 vCPU-minutes."]}}